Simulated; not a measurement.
{"formula": "Au8Zn2Sb", "space_group": "C2/m", "property": "Mössbauer parameters", "of": {"nucleus": "121Sb"}, "method": {"name": "r²SCAN", "program": "dft", "known_error": "In our tests its isomer shifts missed 16 measured ones by 0.5 mm/s on average, and its quadrupole couplings missed 83 measured ones of various elements, three of them Sb's, by 10% in the median."}, "notes": ["The parameters are for atoms at rest. Velocities are for the γ ray of 37.13 keV. The coupling is eQVzz, for the ground level's tabulated quadrupole moment Q of −543 mb (Stone, IAEA, INDC(NDS)-0833, 2021).", "The isomer shift is against InSb, from the density at the nucleus by a straight line that is fitted to the measured shifts of 16 sites. In our tests that line put InSb itself at +0.47 mm/s, and not at zero. How well it ranks similar crystals hasn't been tested.", "Spin–orbit coupling is left out, which can move the gradients at and beside Au and Sb. In our tests it moved some heavy elements' by next to nothing, and Bi's in Bi₂Se₃ by over half."], "values": {"sites": {"Sb": {"isomer_shift_mm_per_s": -3.29, "quadrupole_coupling_mm_per_s": -2.37, "Vzz_1e21_V_per_m2": 5.41, "asymmetry": 0.51, "Vzz_axis": "at 88° to its shortest bond (to Au)"}}}, "structure": {"cell": {"a": 15.858, "b": 3.885, "c": 6.624, "beta": 105.1}, "sites": [["Au", "4i", 0.098, 0, 0.4557], ["Au", "4i", 0.1767, 0, 0.9368], ["Au", "4i", 0.3258, 0, 0.7448], ["Au", "4i", 0.4557, 0, 0.2798], ["Zn", "4i", 0.2921, 0, 0.3316], ["Sb", "2a", 0, 0, 0]], "relaxed_in": "r²SCAN", "starting_structure": "a calculated one from the Alexandria database"}, "ground_state": {"method": "r²SCAN", "program": "dft", "energy_above_hull_meV_per_atom": 53, "magnetic_order": "none"}, "notes_on_the_results": {"notes": ["By Löwdin's projections, Sb's valence shell holds 1.89 s and 3.52 p electrons, of which the p orbital along the axis of Vzz holds 1.18 electrons, and the two across it 1.17 each on average. These counts move charge from anions to cations, so they compare only between sites with like neighbours, and to about 0.03 electron. In our tests an imbalance of under 0.2 electron followed the gradient poorly. In a few test crystals an s electron was worth about −19 mm/s of shift, and a p electron +1."]}, "run_times": {"this_property": ["r²SCAN single point with electric field gradients, 2 runs (11 atoms): 16 s (450 k-points) and 29 s (1,024 k-points) on 16 vCPUs (AMD EPYC).", "r²SCAN single point (11 atoms, 540 k-points): 25 s on 16 vCPUs (AMD EPYC).", "Together these used 19 vCPU-minutes."]}}